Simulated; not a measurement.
{"property": "core-level binding energies and their shifts (XPS)", "surface": "hydroxylated α-Al₂O₃(0001), with 15.3 bridging OH per nm²", "species": "What this step leaves on the surface.", "step": "First ligand exchange, on hydroxylated α-Al₂O₃(0001), with 15.3 bridging OH per nm²: ZrCl₄ binds at O–H and loses Cl as HCl", "equation": "O–H* + ZrCl₄ → O–ZrCl₃* + HCl", "notation": "A star marks what is bound to the surface.", "molecules": ["ZrCl₄, zirconium tetrachloride", "HCl, hydrogen chloride"], "structure_from": "r²SCAN+rVV10 in our DFT code relaxed it, after a search with a learned potential. In that functional the step's energy is -1.80 eV, where a negative one is downhill. That doesn't show that the step occurs, and the product may have lower forms.", "series": ["Core levels after a step on several surfaces: ZrCl₄ binds at X–H and loses Cl as HCl, changing the surface", "Core levels after a step on hydroxylated α-Al₂O₃(0001), with 15.3 bridging OH per nm²: MCl₄ binds at O–H and loses Cl as HCl, changing the central atom M", "Core levels after a step on hydroxylated α-Al₂O₃(0001), with 15.3 bridging OH per nm²: ZrL₄ binds at O–H and loses L as HL, changing the ligand L", "Core levels after a step on hydroxylated α-Al₂O₃(0001), with 15.3 bridging OH per nm²: ZrCl₄ loses one Cl after another, the first as it arrives from the gas, changing the number of ligands already lost"], "slab": "The slab was cut from the bulk crystal, with 4 Al–O₃–Al layers, of which the lowest is held. Each outer Al was replaced by three H. Its back is bare and relaxed. Here its cell has 49 Al, 84 O, 20 H, Zr and 3 Cl in all, on 1.37 nm², which makes 0.73 of the added species per nm².", "definition": "A binding energy is the energy that takes one electron out of that atom's core shell, with the other electrons relaxed and the nuclei held, as in the main line of an X-ray photoelectron spectrum (XPS). It counts from the clean face's vacuum level, with the substrate's own lines held where they are on the clean face, as spectra are aligned in practice. A measured spectrum counts from the sample's Fermi level, and so lies several eV lower, so it's the distances between the lines here, the substrate's included, that compare with one. A shift is this line less the other, so that a positive one is a higher binding energy. Its initial-state part is the change in the depth of the shell's Kohn–Sham level without a hole, and its final-state part is the rest, which is negative where the hole is better screened. Satellites, multiplets and vibrations are left out.", "method": "Plane-wave PAW DFT in VASP 6.6.1, in r²SCAN, HSE06 and PBEsol, all on that one structure, with a cutoff of 450 eV, real-space projectors, Gaussian smearing of 0.05 eV, the Γ point, and the Coulomb kernel cut off across the vacuum. The PAW files are Al_GW, O, H, Zr_sv and Cl_GW. Each energy is the difference of two self-consistent total energies, with and without the hole (ΔSCF). The hole is spherical and has no spin, and the rest of the core is frozen. The runs have no spin. The electron leaves the slab. Our own classical correction turns the thin slab, with a hole in every cell, into a thick solid with one hole. It treats the hole as a charge in a layered dielectric (after Komsa and Pasquarello, Phys. Rev. Lett. 110, 095505, 2013), whose permittivity is the slab's own answer to a field in r²SCAN. With a hole the bands' fillings are held, with few or no empty bands, so VASP's warnings of too few bands and of their order are expected. The energy is minimised until a step gains under 3 meV, or for at most 16 steps (twice, if those still gain over 30), in PBEsol from the ground state's orbitals, and then in each other functional from the last one's. That aims at the state which grows out of the ground state, though where the hole pulls an empty level down, electrons can drift into it. Charges are Bader's, from critic2, and count the hole's own. They're only a rough guide to a shift, since a hole makes its atom's basin swell, and the border between two atoms of one element moves easily. So a species' gain of Bader electrons overstates what the hole draws from the slab, most of all where its atom is bonded to the surface. A bond here is a distance within about 0.4 Å of the sum of two covalent radii.", "scale": "The calculation gives only differences, so each functional is made to match one measured line of each element, which no shift depends on: Zr 3d5/2 at 178.8 eV from the Fermi level in zirconium (as given by the X-Ray Data Booklet), with HSE06 made to match r²SCAN on ZrCl4 gas instead; Cl 2p3/2 at 207.39 eV in HCl gas (as given by Beach, 1985); O 1s at 539.9 eV in H2O gas (as given by Ozaki et al., 2016); Al 2p3/2 at 72.7 eV from the Fermi level in aluminium (as given by Preobrajenski et al., 2021), with HSE06 made to match r²SCAN on AlCl3 gas instead. ", "known_errors": "Our lab check was on OH, water and small molecules on oxides, half of them on TiO₂. r²SCAN missed 14 measured shifts between two lines of one element in one sample by 0.30 eV on average, or 11% of their mean size (HSE06 by 0.31 eV and PBEsol by 0.29 eV), and by 1.1 at most, and had the right sign in 14 of the 14 of 0.2 eV or more. It missed 4 distances between lines of unlike elements by 0.34 eV on average, or 0.16% (HSE06 by 0.26 eV and PBEsol by 0.53 eV), and by 0.5 at most. That met our own marks. It had no case like this one, with such a species on this sort of substrate, so these values' errors may be larger. A transition metal's own line in a compound is less sure: r²SCAN missed 6 measured shifts of Ti, Cr, Fe and Co between gases by 0.45 eV on average, or 18% (HSE06 by 0.30 eV). The scale of Zr and Al is set in a metallic crystal, and carries over to other materials less well. On such scales r²SCAN's binding energies of gases were off from measurements by -0.1 to +0.1 eV for Sn, -1.2 to -0.3 eV for Ti, -1.1 to -0.3 eV for Cr, +0.3 to +0.4 eV for Fe and +0.2 to +0.9 eV for Co (at most 0.3%), and no other element was tested. A distance between such a line and another element's has that error too, and shifts between like compounds should be surer. On the molecules by which we chose the PAW files, r²SCAN's shifts differed on average from those of all-electron PySCF, whose whole core relaxes, by 0.05 eV for Zr (2%; 4 molecules; 0.05 eV in the final-state part alone), 0.09 eV for Cl (3%; 7 molecules; 0.03 eV in the final-state part alone), 0.03 eV for O (2%; 8 molecules; 0.05 eV in the final-state part alone) and 0.15 eV for Al (6%; 6 molecules; 0.09 eV in the final-state part alone). In tests on a few insulators and semiconductors, a line moved by 0.03 eV on average and 0.16 at most with the holes twice as far apart, at the same coverage (21 holes, in PBEsol); by 0.03 eV on average and 0.10 at most with a thicker slab (9 holes, in PBEsol); by 0.01 eV on average and 0.08 at most with a finer k-mesh (15 holes, in PBEsol); by 0.03 eV on average and 0.13 at most with a cutoff of 600 eV and exact projectors (9 holes, in r²SCAN). Between our thin slabs of one compound, the distance of the substrate's own lines from each other varies by up to about 0.4 eV (0.7 in SrTiO₃). No shift of a surface species from a free molecule was checked against measurements, and such a one also has the error of the face's vacuum level. The lines are for this coverage, and include the field of the species in the other cells. In three PBEsol tests outside metals, a quarter of the coverage moved a line by 0.14 to 0.37 eV, or 14 to 27% of the species' change to the vacuum level. A line also depends on its structure: bonds 0.02 Å shorter moved one molecule's Hf 4f by 0.22 eV.", "doubts_on_the_structure": ["Each line's atom is described by its bonds in the structure that was used."], "substrate": {"about": "Its own lines are of a hole on one atom near the clean slab's middle, which is only 4 Å under its outermost atoms, moved by their initial-state shifts to the mean of that element's atoms there.", "binding_energy_eV": {"Al 2p3/2": {"r²SCAN": 77.52, "HSE06": 77.42, "PBEsol": 77.28}, "O 1s": {"r²SCAN": 534.24, "HSE06": 534.16, "PBEsol": 534.34}}, "standard_deviation_of_those_atoms'_levels_in_r²SCAN_eV": {"Al": 0.13, "O": 0.04}, "electronic_permittivity_in_the_slab's_middle_in_r²SCAN": 3.1, "change_of_the_vacuum_level_from_the_clean_face's_in_r²SCAN_eV": 1.55}, "lines": [{"line": "Zr 3d5/2", "atom": "Zr1", "which_is": "Zr in Cl3Zr, bonded to 3 Cl, and to 3 O of the surface", "atoms_like_it_with_itself": 1, "bond_lengths_ang": {"Cl": [2.42, 2.44, 2.46], "surface O": [1.98, 2.23, 2.29]}, "height_over_the_clean_face's_outermost_heavy_atom_ang": 1.6, "binding_energy_eV": {"r²SCAN": 186.3, "HSE06": 186.32, "PBEsol": 185.87}, "shifts": [{"from": "free ZrCl4's Zr bonded to 4 Cl", "eV": {"r²SCAN": -3.05, "HSE06": -3.03, "PBEsol": -3.08}, "initial-state_part_in_r²SCAN_eV": -2.15, "final-state_part_in_r²SCAN_eV": -0.9}], "in_r²SCAN": {"bader_charge_without_and_with_the_hole_e": [2.53, 2.51], "species'_gain_of_bader_electrons_with_the_hole": 0.43, "correction_for_the_hole's_images_already_included_eV": 2.41}}, {"line": "Cl 2p3/2", "atom": "Cl2", "which_is": "Cl in Cl3Zr, bonded to Zr", "atoms_like_it_with_itself": 1, "bond_lengths_ang": {"Zr": [2.46]}, "hydrogen_bonds": ["accepted from O, 2.32 Å from the H"], "height_over_the_clean_face's_outermost_heavy_atom_ang": 2.7, "binding_energy_eV": {"r²SCAN": 202.39, "HSE06": 202.38, "PBEsol": 202.43}, "shifts": [{"from": "free ZrCl4's Cl bonded to Zr", "eV": {"r²SCAN": -3.61, "HSE06": -3.64, "PBEsol": -3.58}, "initial-state_part_in_r²SCAN_eV": -2.8, "final-state_part_in_r²SCAN_eV": -0.81}], "in_r²SCAN": {"bader_charge_without_and_with_the_hole_e": [-0.69, 0.05], "species'_gain_of_bader_electrons_with_the_hole": 0.19, "correction_for_the_hole's_images_already_included_eV": 2.51}}, {"line": "Cl 2p3/2", "atom": "Cl3", "which_is": "Cl in Cl3Zr, bonded to Zr", "atoms_like_it_with_itself": 2, "bond_lengths_ang": {"Zr": [2.42]}, "hydrogen_bonds": ["accepted from O, 2.37 Å from the H"], "height_over_the_clean_face's_outermost_heavy_atom_ang": 2.9, "binding_energy_eV": {"r²SCAN": 202.8, "HSE06": 202.8, "PBEsol": 202.82}, "shifts": [{"from": "free ZrCl4's Cl bonded to Zr", "eV": {"r²SCAN": -3.2, "HSE06": -3.23, "PBEsol": -3.19}, "initial-state_part_in_r²SCAN_eV": -2.39, "final-state_part_in_r²SCAN_eV": -0.81}], "in_r²SCAN": {"bader_charge_without_and_with_the_hole_e": [-0.67, 0.06], "species'_gain_of_bader_electrons_with_the_hole": 0.19, "range_of_the_like_atoms'_initial-state_shifts_from_this_one_eV": [0.0, 0.13], "correction_for_the_hole's_images_already_included_eV": 2.52}}, {"line": "O 1s", "atom": "O4", "which_is": "surface O bonded to H and 2 Al, and to Zr of the species", "atoms_like_it_with_itself": 2, "bond_lengths_ang": {"H": [0.98], "Al": [1.86, 2.06], "species Zr": [2.29]}, "hydrogen_bonds": ["donated to O, 2.02 Å from the H", "donated to O, 2.11 Å from the H"], "height_over_the_clean_face's_outermost_heavy_atom_ang": 0.0, "binding_energy_eV": {"r²SCAN": 535.94, "HSE06": 535.89, "PBEsol": 535.9}, "shifts": [{"from": "the substrate's own line", "eV": {"r²SCAN": 1.7, "HSE06": 1.74, "PBEsol": 1.56}, "initial-state_part_in_r²SCAN_eV": 1.28, "final-state_part_in_r²SCAN_eV": 0.42}], "in_r²SCAN": {"bader_charge_without_and_with_the_hole_e": [-1.5, -0.96], "range_of_the_like_atoms'_initial-state_shifts_from_this_one_eV": [0.0, 0.35], "correction_for_the_hole's_images_already_included_eV": 2.25}}, {"line": "O 1s", "atom": "O5", "which_is": "surface O bonded to 2 Al, and to Zr of the species", "atoms_like_it_with_itself": 1, "bond_lengths_ang": {"Al": [1.84, 1.96], "species Zr": [1.98]}, "hydrogen_bonds": ["accepted from O, 2.24 Å from the H"], "height_over_the_clean_face's_outermost_heavy_atom_ang": 0.0, "binding_energy_eV": {"r²SCAN": 534.13, "HSE06": 534.07, "PBEsol": 534.25}, "shifts": [{"from": "the substrate's own line", "eV": {"r²SCAN": -0.11, "HSE06": -0.08, "PBEsol": -0.09}, "initial-state_part_in_r²SCAN_eV": 0.22, "final-state_part_in_r²SCAN_eV": -0.33}], "in_r²SCAN": {"bader_charge_without_and_with_the_hole_e": [-1.45, -0.87], "correction_for_the_hole's_images_already_included_eV": 2.29}}], "agreement_of_the_functionals": {"shifts_whose_sign_they_agree_on": 4, "shifts_whose_sign_they_disagree_on": 0, "other_shifts_within_0.1_eV_of_zero_in_one_or_more": 1, "their_mean_span": "0.07 eV, or 3% of the shifts' mean size"}, "clean_face's_top_atoms'_binding_energies_in_r²SCAN_eV": ["O bonded to H and 2 Al, 0.0 Å deep: 535.89", "O bonded to 4 Al, 2.2 Å deep: 534.48"], "structure": {"about": "In Å, with z along the outward normal. The atoms with lines are numbered, and the rest of the species and the slab's nearest atoms follow.", "cell_ang": [[12.576, 0.0, 0.0], [-6.288, 10.891, 0.0], [0.0, 0.0, 20.0]], "atoms": ["Zr1 0.00 0.00 0.00", "Cl2 1.80 1.26 1.12", "Cl3 0.30 -2.05 1.25", "O4 -0.08 1.66 -1.58", "O5 -0.96 -0.68 -1.59", "Cl -1.88 0.95 1.21", "H -0.99 2.05 -1.60", "Al -2.52 -0.36 -2.51", "Al 1.06 2.80 -2.50", "Al 0.13 0.17 -2.97", "O 1.53 -0.33 -1.59", "H -1.28 -2.90 -1.56", "H -2.99 1.16 -0.73", "H 2.68 2.33 -0.74", "H 0.95 -3.15 -0.74", "O -1.43 0.62 -3.79", "O 1.32 1.32 -3.77", "H -3.25 -1.76 -0.76", "O -0.33 3.23 -3.76", "O -2.91 1.20 -1.69", "O 2.58 2.29 -1.70", "O -2.24 -1.79 -3.76", "O 0.64 4.31 -1.62", "O 0.57 -1.42 -3.77", "H 2.31 0.27 -1.56", "O -3.63 -1.47 -1.59", "O -1.88 3.86 -1.65", "O 0.79 -3.00 -1.68", "O -2.05 -3.49 -1.60", "H -1.74 4.12 -0.74"]}, "run_times": ["the ground state of a slab in VASP, in PBEsol and then r²SCAN and then HSE06, with its answer to a field (157 atoms): 2,274 s on 16 vCPUs (AMD EPYC).", "a core hole of a slab in VASP, in PBEsol and then r²SCAN and then HSE06, 5 runs (157 atoms): 634 to 1,434 s each on 16 vCPUs (AMD EPYC, Intel Xeon)."]}